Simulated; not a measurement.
{"material": "Ca7Ni4Sn13", "space_group": "P4/m (83)", "method": "Plane-wave PAW DFT in our DFT code, on a perfect, fully ordered crystal, which may really be disordered, or stable only at another pressure or temperature. The main method, r²SCAN, relaxed it at 0 K within its space group, and searched its primitive cell for a lower electronic or magnetic state. Its Fermi surface is in r²SCAN, PBEsol, LAK (the meta-GGA of Lebeda, Aschebrock and Kümmel), HSE06 and r²SCAN with spin–orbit coupling, all from that structure and any moments, with no further search. Spin–orbit coupling is left out unless it's named. The interpolated bands were cut into sheets at a row of energies, for a thermal mean at 295 K, and Chambers's formula was summed over the electrons' semiclassical orbits on them, without magnetic breakdown. Except in any section on phonons, the scattering isn't calculated. Every state is assumed to have either the same mean free path λ or the same relaxation time, whose size then cancels from the weak-field Hall coefficient. In r²SCAN, PBEsol, LAK, HSE06 and r²SCAN with spin–orbit coupling the sheets are the program's coarser ones, since the run with the usual ones failed. The Hall tensors for assumed scattering in r²SCAN, PBEsol, LAK, HSE06 and r²SCAN with spin–orbit coupling, at 295 K, and any bands' parts of them, come instead from further runs, in which our own code summed the weak-field limit of Chambers's formula over the sheets' triangles, with no orbits. Those sheets were cut at the usual accuracy, though in PBEsol, LAK, HSE06 and r²SCAN with spin–orbit coupling without the program's optional refinement.", "definitions": "The Hall tensor R is that of E = (R B) × J, and is negative for electrons. Its mean is a third of its trace. The Hall density is 1/|eR|, from that mean, and counts the carriers only for a single round pocket. ρλ is the resistivity times an equal path, and its mean is that of the mean conductivity. The Hall mobility is the size of the mean R over the mean resistivity, so in an anisotropic metal it mixes directions. It's left out where the anisotropy is extreme, or puts it above the mobility for every choice of axes. The ballistic conductance is per area of the named plane. x lies along a, y in the plane of a and b, and z at right angles to both.", "tests": "Our tests, as shares of a Hall tensor's largest component (or of 0.5e-10 m³/C, if that is more), for assumed scattering: in the main method, finer meshes and sheets moved about 4,000 metals' tensors at 0 K by a median 0.3%, about one in 100 by over 10%, and the worst by 56%. Our own sum over the triangles stands in for the orbits where the usual sheets failed, where ρλ differs over tenfold between directions, or where the tensors at 0 and 295 K lie very far apart. In PBEsol, VASP with BoltzTraP2 repeated 131 cells of up to 8 atoms within a median 2.5% for equal paths and 5% for equal times, though a tenth were over about 20% off, and the worst 73%. The finer settings moved the mean transverse magnetoresistance at 100 T nm by a median 0.3% of itself and up to 20%, where it's over 0.001%. HSE06's k-mesh is twice as coarse as the others', and neither it nor the phonons' meshes were tested.", "lab_check": "Our Hall coefficients missed their lab check, which was fixed beforehand for equal paths. In 15 nonmagnetic compounds at room temperature, two of them silicides and none an aluminide, the main method's differed from the measured ones by a median 59%, with one sign wrong, and 5 of 14 elements' signs were wrong too. For equal times the compounds' differed by 57%, with no sign wrong. With the phonons' own scattering they differed by 39%, with no sign wrong, in the 14 that gave a value. Most of the measurements are of films or were read off figures, and three doubtful ones were left out. Other studies of three of our worst misses, which we looked for only afterwards, differ from those used by up to tenfold and lie nearer to ours, so these figures may overstate our errors up to twofold.", "doubts": ["Some of these results are doubtful; see the notes after them."], "with_the_phonons'_scattering": "Its phonons weren't calculated, so its stability is unchecked too.", "Hall_coefficient_at_295_K_for_assumed_scattering_1e-10_m3_C": {"r²SCAN": {"equal_mean_free_paths": {"field along a": 3.34, "field along c": 28.9, "mean": 11.9}, "equal_relaxation_times": {"field along a": 5.42, "field along c": 23.1, "mean": 11.3}}, "PBEsol": {"equal_mean_free_paths": {"field along a": 2.1, "field along c": 16.1, "mean": 6.78}, "equal_relaxation_times": {"field along a": 4.09, "field along c": 16.1, "mean": 8.08}}, "LAK": {"equal_mean_free_paths": {"field along a": 3.37, "field along c": 26.6, "mean": 11.1}, "equal_relaxation_times": {"field along a": 5.06, "field along c": 20.8, "mean": 10.3}}, "HSE06": {"equal_mean_free_paths": {"field along a": 2.88, "field along c": 37.5, "mean": 14.4}, "equal_relaxation_times": {"field along a": 4.97, "field along c": 30.7, "mean": 13.5}}, "r²SCAN with spin–orbit coupling": {"equal_mean_free_paths": {"field along a": 2.87, "field along c": 31.4, "mean": 12.4}, "equal_relaxation_times": {"field along a": 4.3, "field along c": 25.3, "mean": 11.3}}}, "its_mean_for_equal_paths": {"sign": "All 5 methods with a value have it positive, though they share that assumption.", "range_across_methods_1e-10_m3_C": 7.62, "as_percent_of_their_mean_size": 67.0}, "from_that_mean": {"r²SCAN": {"sign": "as of holes", "Hall_density_1e22_per_cm3": 0.527, "Hall_density_per_atom": 0.126, "Hall_mobility_for_each_nm_of_path_cm2_V_s": 4.15}, "PBEsol": {"sign": "as of holes", "Hall_density_1e22_per_cm3": 0.921, "Hall_density_per_atom": 0.221, "Hall_mobility_for_each_nm_of_path_cm2_V_s": 2.57}, "LAK": {"sign": "as of holes", "Hall_density_1e22_per_cm3": 0.562, "Hall_density_per_atom": 0.135, "Hall_mobility_for_each_nm_of_path_cm2_V_s": 3.82}, "HSE06": {"sign": "as of holes", "Hall_density_1e22_per_cm3": 0.432, "Hall_density_per_atom": 0.104, "Hall_mobility_for_each_nm_of_path_cm2_V_s": 4.98}, "r²SCAN with spin–orbit coupling": {"sign": "as of holes", "Hall_density_1e22_per_cm3": 0.504, "Hall_density_per_atom": 0.121, "Hall_mobility_for_each_nm_of_path_cm2_V_s": 4.07}}, "by_band_in_r²SCAN_for_equal_paths": {"about": "The bands near the Fermi level, upwards in energy, but for those with next to no part. Two that a screw axis sticks together on a face of the zone count as one.", "bands": [{"percent_of_the_conductivity": 0.1, "part_of_the_mean_Hall_coefficient_1e-10_m3_C": 0.34}, {"percent_of_the_conductivity": 8.6, "part_of_the_mean_Hall_coefficient_1e-10_m3_C": 3.99}, {"percent_of_the_conductivity": 21.0, "part_of_the_mean_Hall_coefficient_1e-10_m3_C": 4.75}, {"percent_of_the_conductivity": 14.0, "part_of_the_mean_Hall_coefficient_1e-10_m3_C": -0.834}, {"percent_of_the_conductivity": 12.6, "part_of_the_mean_Hall_coefficient_1e-10_m3_C": -0.032}, {"percent_of_the_conductivity": 12.8, "part_of_the_mean_Hall_coefficient_1e-10_m3_C": 0.199}, {"percent_of_the_conductivity": 21.0, "part_of_the_mean_Hall_coefficient_1e-10_m3_C": 5.04}, {"percent_of_the_conductivity": 9.8, "part_of_the_mean_Hall_coefficient_1e-10_m3_C": -1.42}, {"percent_of_the_conductivity": 0.2, "part_of_the_mean_Hall_coefficient_1e-10_m3_C": -0.18}]}, "magnetoresistance": {"about": "The rise of the resistivity in a field, in % and to no finer than 0.001, for equal paths. It depends only on the field times the path. A mean is over fields and currents along x, y and z. These values have no lab check.", "transverse_mean": {"r²SCAN": {"100 T nm": 4.1, "1000 T nm": 84.0}, "PBEsol": {"100 T nm": 4.3, "1000 T nm": 84.0}, "LAK": {"100 T nm": 4.0, "1000 T nm": 88.0}, "HSE06": {"100 T nm": 3.9, "1000 T nm": 85.0}, "r²SCAN with spin–orbit coupling": {"100 T nm": 3.4, "1000 T nm": 81.0}}, "longitudinal_mean": {"r²SCAN": {"100 T nm": 2.0, "1000 T nm": 22.0}, "PBEsol": {"100 T nm": 2.0, "1000 T nm": 22.0}, "LAK": {"100 T nm": 1.9, "1000 T nm": 22.0}, "HSE06": {"100 T nm": 1.8, "1000 T nm": 21.0}, "r²SCAN with spin–orbit coupling": {"100 T nm": 1.4, "1000 T nm": 19.0}}, "in_r²SCAN_at_100_T_nm": {"field along x": {"current along x": 2.8, "current along y": 6.7, "current along z": 1.1}, "field along y": {"current along x": 6.7, "current along y": 2.8, "current along z": 1.1}, "field along z": {"current along x": 4.6, "current along y": 4.6, "current along z": 0.41}}}, "Fermi_surface": {"r²SCAN": {"rho_lambda_1e-16_ohm_m2": {"along a": 45.9, "along c": 16.3, "mean": 28.6}, "mean_speed_1e5_m_s": 4.1, "ballistic_conductance_1e15_S_m2": {"(001)": 0.366, "(100)": 0.191, "(110)": 0.191, "(101)": 0.351, "(111)": 0.339}}, "PBEsol": {"rho_lambda_1e-16_ohm_m2": {"along a": 37.6, "along c": 16.5, "mean": 26.4}, "mean_speed_1e5_m_s": 3.84, "ballistic_conductance_1e15_S_m2": {"(001)": 0.371, "(100)": 0.224, "(110)": 0.222, "(101)": 0.36, "(111)": 0.35}}, "LAK": {"rho_lambda_1e-16_ohm_m2": {"along a": 50.2, "along c": 15.8, "mean": 29.1}, "mean_speed_1e5_m_s": 4.3, "ballistic_conductance_1e15_S_m2": {"(001)": 0.372, "(100)": 0.179, "(110)": 0.181, "(101)": 0.355, "(111)": 0.34}}, "HSE06": {"rho_lambda_1e-16_ohm_m2": {"along a": 47.8, "along c": 16.2, "mean": 29.0}, "mean_speed_1e5_m_s": 4.84, "ballistic_conductance_1e15_S_m2": {"(001)": 0.364, "(100)": 0.185, "(110)": 0.184, "(101)": 0.35, "(111)": 0.337}}, "r²SCAN with spin–orbit coupling": {"rho_lambda_1e-16_ohm_m2": {"along a": 52.4, "along c": 16.5, "mean": 30.4}, "mean_speed_1e5_m_s": 3.89, "ballistic_conductance_1e15_S_m2": {"(001)": 0.354, "(100)": 0.173, "(110)": 0.171, "(101)": 0.339, "(111)": 0.326}}}, "at_0_K": {"Hall_coefficient_1e-10_m3_C": {"r²SCAN": {"equal_mean_free_paths": {"field along a": 4.94, "field along c": 42.3, "mean": 17.4}, "equal_relaxation_times": {"field along a": 5.66, "field along c": 27.6, "mean": 13.0}}}, "largest_change_of_a_component_with_finer_meshes_and_sheets_in_r²SCAN": {"equal_mean_free_paths": {"1e-10_m3_C": 0.093, "percent_of_the_largest_component": 0.2}, "equal_relaxation_times": {"1e-10_m3_C": 0.1, "percent_of_the_largest_component": 0.4}}}, "copper_calculated_likewise": {"Hall_coefficient_at_295_K_1e-10_m3_C": {"with_the_phonons'_scattering": {"r²SCAN": -0.399, "PBEsol": -0.389, "RPBE": -0.477}, "equal_mean_free_paths": {"r²SCAN": -0.357, "PBEsol": -0.358, "LAK": -0.35, "HSE06": -0.375}, "equal_relaxation_times": {"r²SCAN": -0.452, "PBEsol": -0.453, "LAK": -0.444, "HSE06": -0.472}}, "transverse_magnetoresistance_at_100_T_nm_percent": {"r²SCAN": 0.027, "PBEsol": 0.027, "LAK": 0.027, "HSE06": 0.028}}, "structure_in_r²SCAN": {"conventional_cell": {"lengths_A": [11.2074, 11.2074, 4.5905], "angles_deg": [90.0, 90.0, 90.0]}, "primitive_vectors_A": [[11.2074, 0.0, 0.0], [0.0, 11.2074, 0.0], [0.0, 0.0, 4.5905]], "fractional_sites": [["Ca", 0.0, 0.0, 0.0], ["Ca", 0.0, 0.5, 0.5], ["Ca", 0.5, 0.0, 0.5], ["Ca", 0.3296, 0.3386, 0.5], ["Ca", 0.6704, 0.6614, 0.5], ["Ca", 0.6614, 0.3296, 0.5], ["Ca", 0.3386, 0.6704, 0.5], ["Ni", 0.1194, 0.7256, 0.0], ["Ni", 0.8806, 0.2744, 0.0], ["Ni", 0.2744, 0.1194, 0.0], ["Ni", 0.7256, 0.8806, 0.0], ["Sn", 0.5, 0.5, 0.0], ["Sn", 0.1104, 0.2843, 0.0], ["Sn", 0.8896, 0.7157, 0.0], ["Sn", 0.7157, 0.1104, 0.0], ["Sn", 0.2843, 0.8896, 0.0], ["Sn", 0.2136, 0.5193, 0.0], ["Sn", 0.7864, 0.4807, 0.0], ["Sn", 0.4807, 0.2136, 0.0], ["Sn", 0.5193, 0.7864, 0.0], ["Sn", 0.0763, 0.8091, 0.5], ["Sn", 0.9237, 0.1909, 0.5], ["Sn", 0.1909, 0.0763, 0.5], ["Sn", 0.8091, 0.9237, 0.5]]}, "notes_on_the_results": {"doubts": ["In HSE06 the program warned of a possible lower state, with a gap or unpaired spins, though true metals can get that warning too. None was searched for.", "In r²SCAN its ρλ differs 2.8-fold between directions, so a polycrystal's Hall coefficient can lie far from this mean."]}, "run_times": ["r²SCAN relaxation of the crystal, with a search for lower electronic states, in our DFT code (24 atoms): 223 s on 32 vCPUs (AMD EPYC).", "r²SCAN Fermi sheets at 295 K, with their orbits in a magnetic field, in our DFT code, in which at least one calculation stopped for want of memory: 276 s on 16 vCPUs (Intel Xeon).", "r²SCAN Fermi sheets at 295 K, with their orbits in a magnetic field, in our DFT code (24 atoms): 111 s on 16 vCPUs (Intel Xeon).", "r²SCAN Fermi sheets at 0 K, with their orbits in a magnetic field, in our DFT code, 2 runs (24 atoms): 73 to 155 s each on 16 vCPUs (AMD EPYC, Intel Xeon).", "PBEsol Fermi sheets at 295 K, with their orbits in a magnetic field, in our DFT code, in which at least one calculation stopped for want of memory: 174 s on 16 vCPUs (AMD EPYC).", "PBEsol Fermi sheets at 295 K, with their orbits in a magnetic field, in our DFT code (24 atoms): 61 s on 16 vCPUs (AMD EPYC).", "LAK Fermi sheets at 295 K, with their orbits in a magnetic field, in our DFT code, in which at least one calculation stopped for want of memory: 262 s on 16 vCPUs (AMD EPYC).", "LAK Fermi sheets at 295 K, with their orbits in a magnetic field, in our DFT code (24 atoms): 171 s on 16 vCPUs (Intel Xeon).", "HSE06 Fermi sheets at 295 K, with their orbits in a magnetic field, in our DFT code, in which at least one calculation stopped for want of memory: 539 s on 16 vCPUs (Intel Xeon).", "HSE06 Fermi sheets at 295 K, with their orbits in a magnetic field, in our DFT code (24 atoms): 109 s on 16 vCPUs (Intel Xeon).", "r²SCAN with spin–orbit coupling Fermi sheets at 295 K, with their orbits in a magnetic field, in our DFT code, in which at least one calculation stopped for want of memory: 444 s on 16 vCPUs (Intel Xeon).", "r²SCAN with spin–orbit coupling Fermi sheets at 295 K, with their orbits in a magnetic field, in our DFT code (24 atoms): 375 s on 16 vCPUs (Intel Xeon).", "r²SCAN Fermi sheets at 295 K, for the sum over their triangles, in our DFT code (24 atoms): 538 s on 16 vCPUs (AMD EPYC).", "PBEsol Fermi sheets at 295 K, for the sum over their triangles, in our DFT code (24 atoms): 221 s on 16 vCPUs (Intel Xeon).", "LAK Fermi sheets at 295 K, for the sum over their triangles, in our DFT code (24 atoms): 74 s on 16 vCPUs (AMD EPYC).", "HSE06 Fermi sheets at 295 K, for the sum over their triangles, in our DFT code (24 atoms): 144 s on 16 vCPUs (AMD EPYC).", "r²SCAN with spin–orbit coupling Fermi sheets at 295 K, for the sum over their triangles, in our DFT code (24 atoms): 258 s on 16 vCPUs (AMD EPYC)."]}